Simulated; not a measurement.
{"formula": "In2AlAs3", "space_group": "I-4m2", "property": "piezoelectric response", "method": {"name": "r²SCAN+rVV10, from the Berry phases and stresses of strained cells, the Born charges and the vibrations at Γ, at 0 K, with the response to a field in r²SCAN", "program": "dft", "known_error": "In our tests of r²SCAN on three crystals like wurtzite, d₃₃ was 2 to 20% from the measured one, and a soft crystal's coefficients, or those whose electrons' and atoms' parts largely cancel, can be much further off."}, "notes": ["The coefficients are the independent ones of one domain, in Voigt's notation, with x along a and y in the plane of a and b. e is for a held strain, and d for a free crystal."], "caution": "Some of these results are doubtful; see the notes after them.", "values": {"largest_longitudinal_e_C_per_m2": 0.05, "largest_longitudinal_d_pC_per_N": 0.6, "largest_shear_d_pC_per_N": 1.2, "size_of_hydrostatic_d_pC_per_N": 0.0, "largest_longitudinal_g_mV_m_per_N": 5.2, "largest_thickness_coupling_k2_percent": 0.0, "largest_shear_thickness_coupling_k2_percent": 0.0, "largest_clamped_film_e31f_C_per_m2": 0.05, "largest_harvesting_figure_GPa": 0.0, "e_C_per_m2": {"e15": -0.05, "e31": -0.04}, "d_pC_per_N": {"d15": -1.2, "d31": -0.4}, "elastic_constants_GPa": {"C11": 117, "C12": 29.2, "C13": 51.2, "C33": 93.3, "C44": 43.0, "C66": 22.0}}, "structure": {"cell": {"a": 4.196, "c": 17.837}, "sites": [["In", "4e", 0, 0, 0.3374], ["Al", "2a", 0, 0, 0], ["As", "2c", 0, 0.5, 0.25], ["As", "4f", 0, 0.5, 0.5742]], "relaxed_in": "r²SCAN+rVV10", "starting_structure": "a calculated one, made by putting other elements into a structure from the Materials Project or the Crystallography Open Database and relaxing it with the learned potential PET-OMat"}, "ground_state": {"method": "r²SCAN+rVV10", "program": "dft", "energy_above_hull_meV_per_atom": 13, "magnetic_order": "none"}, "notes_on_the_results": {"notes": ["The longitudinal e is largest in size along (x, y, z) = (0.82, 0.00, 0.58), at −0.05 C/m². Of that, −0.90 comes from the electrons with the atoms held, and +0.85 from the atoms' shifts.", "A plate's most nearly longitudinal thickness vibration has a coupling k² of under 0.1%, however the plate is cut. A shear thickness vibration's k² is under 0.1% in any cut.", "In a film that its substrate holds in the plane, the transverse coefficient e₃₁,f, which is the charge on its faces for a stretch in the plane, is up to 0.05 C/m² in size, with the film's normal along the lattice's [110]. The harvesting figure e₃₁,f²/ε is under 0.1 GPa.", "In size, the largest longitudinal d is 0.6 pC/N, along (x, y, z) = (0.82, 0.00, 0.58). The largest voltage coefficient g of a plate with electrodes on its faces, which is d over the free crystal's permittivity, both along its normal, is 5.2 mV m/N, along (x, y, z) = (0.81, 0.00, 0.58). The largest shear coefficient of any cut is 1.2 pC/N in size, with the field along a, and the shear in a plane that contains the field. The crystal isn't polar, so an equal pressure on all sides gives no polarisation.", "No total e here reaches 0.1 C/m², and two programs' values can differ by 0.02 C/m², so e and the figures that follow from it are rough.", "The remaining notes are on the crystal's structure and ground state.", "At its size, the gap in r²SCAN+rVV10 is typically 20 to 40% too narrow, by our tests, and can be under half the real one."]}, "run_times": {"this_property": ["r²SCAN+rVV10 finite-difference Γ-point phonons with their ground state (6 atoms, 144 k-points): 33 s on 16 vCPUs (AMD EPYC).", "r²SCAN DFPT permittivity and Born charges with their ground state (6 atoms, 144 k-points, 576-point k-mesh for the density and further k-points of its own for the field's response): 2.1 min on 4 vCPUs (AMD EPYC).", "r²SCAN+rVV10 single point with Berry-phase polarisation (6 atoms, 11×11×11 k-mesh): 89 s on 4 vCPUs (AMD EPYC).", "r²SCAN+rVV10 single point with Berry-phase polarisation, 4 runs (6 atoms, 11×11×11 k-mesh): 36 to 62 s each on 16 vCPUs (AMD EPYC), summing to 3.2 min.", "Together these used 75 vCPU-minutes."]}}